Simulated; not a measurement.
{"formula": "Li8N2Te", "space_group": "I4_1md", "property": "point defect", "of": {"defect": "N on Te's site"}, "method": {"name": "HSE06 supercell at one k-point, with the atoms held where r²SCAN left them after a search in PBEsol, and corrected for its size", "program": "VASP 6.6.1, with our DFT code for the band gap and the permittivities, and pydefect 0.10.1 for the correction"}, "notes": ["Charges from +1 to −1 were calculated, in a supercell of 88 atoms whose images lie 10.1 Å apart. There, at one mean-value k-point, away from Γ, VASP relaxed twelve defect structures with PBEsol, and then, with r²SCAN, the best at each charge that the defect held. A relaxation stops, often at its first step in the second functional, once it is predicted to gain under 4 meV more in the first or 8 meV in the second, and that gain is counted. One that runs out of steps may have up to 50 meV left. The size correction (after Kumagai and Oba) uses a static permittivity of 14.9 to 15.2 by axis.", "Each charge's spin was chosen at a k-point that splits degenerate levels, and in PBEsol unless another came close there, so a higher one may be the true one. Only the nearest neighbours are listed, so longer bonds may be left out.", "The remaining notes are on the crystal's structure and ground state.", "The gap in r²SCAN is typically 20 to 30% too narrow, by our tests."], "caution": "Some of these results are doubtful; see the notes after them.", "structure": {"cell": {"a": 7.167, "c": 10.191}, "sites": [["Li", "4a", 0, 0, 0], ["Li", "4a", 0, 0, 0.4178], ["Li", "8b", 0, 0.1542, 0.1845], ["Li", "16c", 0.1861, 0.2456, 0.5476], ["N", "8b", 0, 0.269, 0.3759], ["Te", "4a", 0, 0, 0.7296]], "relaxed_in": "r²SCAN", "starting_structure": "a calculated one from the Materials Project"}, "values": {"host_band_gap_eV": 3.39, "stable_charges": null, "transition_levels": [{"charges": "+1/0", "above_valence_band_eV": 0.03, "below_conduction_band_eV": 3.36}, {"charges": "0/-1", "above_valence_band_eV": 0.93, "below_conduction_band_eV": 2.46}]}, "ground_state": {"method": "r²SCAN", "program": "our DFT code", "energy_above_hull_meV_per_atom": 0, "magnetic_order": "none"}, "notes_on_the_results": {"notes": ["VASP then ran HSE06 on four of the defect's structures and on the perfect cell, with the atoms held. Those are the states that were stable in r²SCAN or might become so, and the hybrid hasn't tested any other charge. The valence-band top is the perfect cell's highest level, moved by r²SCAN's step from its k-point to the true top, and the gap of 3.4 eV is HSE06's by our DFT code. These values leave out spin–orbit coupling, which narrows the ground state's gap by 0.04 eV.", "The study in r²SCAN has these doubts. A separate search, for the crystal's doping limits, found this defect lower, with a formation energy at the valence-band top of 5.97 eV at a charge of −2. So which charges are stable isn't settled, nor is any level or energy that this undercuts. The hybrid ran only on its structures, so a level beside a charge of −2 isn't settled here either.", "As the Fermi level rises through the gap, the defect's charge seems to go from +1 to 0, then −1. (+1/0) lies 0.03 eV above the valence-band top and 3.36 eV below the conduction-band bottom. (0/−1) lies 0.93 eV above the valence-band top and 2.46 eV below the conduction-band bottom.", "Counting from the valence-band top, the study from r²SCAN's energies, in the same gap, has (+1/0) at 0.50 eV; (0/−1) at 0.79 eV.", "At a charge of −1, it has 7 Li at 1.95 to 2.30 Å, where Te had 12 Li at 2.76 to 3.24 Å (of which 6 Li are now 3.67 to 4.30 Å away), and lies 1.1 Å off the site, and one Li atom has moved 1.0 Å towards the defect's site. At a charge of 0, with one unpaired electron and 65% of the atoms' spin on one N, it has 7 Li at 2.06 to 2.30 Å, where Te had 12 Li at 2.76 to 3.24 Å (of which 6 Li are now 3.81 to 4.27 Å away), and lies 1.2 Å off the site, and one Li atom has moved 0.7 Å towards the defect's site. At a charge of +1, with two unpaired electrons and 56% of the atoms' spin on one N, it has 5 Li at 2.05 to 2.12 Å, where Te had 12 Li at 2.76 to 3.24 Å (of which 7 Li are now 3.22 to 4.25 Å away), and lies 1.1 Å off the site.", "At a charge of +1 at least one starting structure didn't settle, or rearranged the whole cell, and is left out.", "The level (+1/0) lies so near the valence-band top that the charge +1 may not be stable. HSE06 often makes so wide a gap too narrow, by a few tenths of an eV or, in the widest, by over 2 eV, so levels may lie further from one edge or both than is given, and one just inside the true gap may be missed."], "on_the_method": {"known_error": "This sort of defect wasn't checked systematically, but donors' levels deeper than 0.1 eV were 0.3 eV from measured ones on average, and anion vacancies' 0.5 eV."}}, "run_times": {"this_property": ["Our DFT code, r²SCAN single point (22 atoms, 75 k-points): 12 s on 4 vCPUs (AMD EPYC).", "Our DFT code, HSE06 single point with band energies (22 atoms, 75 k-points, bands at 4 k-points): 1.8 min on 16 vCPUs (AMD EPYC).", "Our DFT code, r²SCAN single point with band energies (22 atoms, 75 k-points, bands at 4 k-points): 11 s on 4 vCPUs (AMD EPYC).", "Our DFT code, r²SCAN DFPT Γ-point phonons, permittivity and Born charges with their ground state (22 atoms, 75 k-points, further k-points of its own for the field's response): 39 s on 16 vCPUs (AMD EPYC).", "pydefect, finite-size charge corrections, 18 runs: 2 to 7 s each on 4 vCPUs (AMD EPYC), summing to 52 s.", "Its runs, timed or not, include those on the perfect crystal, and the semilocal search for the defect's structures."]}}